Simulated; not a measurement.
{"material": "amorphous H₄₀C₃₅Si₂₅ at 1.573 g/cm³", "family": "covalent amorphous films", "design": {"base": "C", "second": "H", "second_percent": 40, "third": "Si", "third_percent": 25, "fourth": null, "fourth_percent": 0, "packing": 70}, "nominal_atomic_percent": {"C": 35.0, "H": 40.0, "Si": 25.0}, "method": "One cell of this glass, which learned potentials quenched from the melt and DFT then relaxed. One cell's values scatter about the glass's. Springs hindered gas molecules from forming while it was hot, and where there is Si they also hinder any O from bonding to C or H. The density is an input. So fast a quench leaves far more dangling bonds than a real film has, and the composition may really crystallise or unmix. VASP then calculated the cells in r²SCAN+rVV10 at one k-point, without spin. A cell counts as relaxed if no force is over 0.15 eV/Å. A learned potential proposes how the ions follow a strain or a field, and directions in which it slides are pinned. That can leave one cell's modulus a fifth too high. The moduli are Voigt's averages, an upper bound. Neighbours are counted within 0.4 Å of the sum of their covalent radii but not across four-membered rings, and their means are over the atoms other than hydrogen. The mean bond length averages each kind of bond's median, and leaves out bonds to hydrogen. The formation energy is from the elements' crystals and molecules, whose runs had their own cutoff and k-meshes, with no correction. The electrons' responses are plain r²SCAN's. The spectrum is of independent electrons on a finer mesh, with the empty bands raised by HSE06's shift. The index is at 633 nm, from ε∞ in a finite field, with that spectrum's dispersion. A defect's absorption can pull a cell's index below √ε∞.", "check_against_measurements": {"summary": "Against measurements on deposited films, at their measured densities, this method's mean error, and its root-mean-square error in a change, were: Young's modulus 15% high and 31% (9 cases, and 4 with no value); index 31% high and 76% (10 cases, and 7 with no value); dielectric constant κ 4% low and 23% (13 cases, and 1 with no value). Over amorphous materials of all sorts, they were 1% high and 2% for 50 bond lengths, and 1% high and 13% for 53 coordination numbers. The index did no better than predicting no change. No formation energy or thermal conductivity was compared.", "properties": {"Young's modulus": {"bar": "missed, with an error in a change of 31%, against a bar of 22% and 143% for predicting no change", "least_change_taken_as_resolved": "37%"}, "dielectric constant κ": {"bar": "missed, with an error in a change of 23%, against a bar of 15% and 40% for predicting no change", "least_change_taken_as_resolved": "27%"}, "mean bond length": {"bar": "missed, with an error in a change of 2.7% among films, against a bar of 2% and 22% for predicting no change", "least_change_taken_as_resolved": "4%"}, "mean coordination number": {"bar": "missed, with an error in a change of 13% (15% among films), against a bar of 10% and 69% for predicting no change", "least_change_taken_as_resolved": "17%"}}, "failed": {"refractive index": "an error in a change of 76%, against a bar of 3.5% and 18% for predicting no change"}}, "atoms_in_the_cell": {"C": 49, "H": 56, "Si": 35}, "density_g_per_cm3": 1.573, "youngs_modulus_gpa": 58.834, "mean_coordination": 3.976, "mean_bond_length_angstrom": 1.891, "formation_energy_ev_per_atom": -0.017, "pressure_gpa": -1.538, "bulk_modulus_gpa": 29.91, "shear_modulus_gpa": 25.096, "electronic_dielectric_constant": 3.503, "hse06_gap_between_levels_at_gamma_ev": 1.703, "failures": [], "structure_from_the_learned_potential": {"cubic_cell_side_angstrom": 11.978, "positions_angstrom": {"C": [[1.939, 4.059, 10.982], [8.67, 1.186, 9.084], [6.681, 0.139, 7.24], [3.997, 10.853, 8.75], [11.588, 7.289, 7.571], [1.266, 11.478, 7.284], [5.697, 1.969, 4.701], [11.108, 4.261, 6.83], [0.888, 2.177, 8.717], [8.268, 2.793, 6.208], [2.708, 1.383, 3.591], [8.543, 4.178, 10.999], [9.781, 2.263, 8.816], [3.722, 4.373, 4.093], [11.006, 1.601, 2.356], [5.812, 0.619, 10.336], [2.028, 4.593, 8.368], [5.213, 7.294, 8.238], [1.995, 6.05, 8.842], [11.212, 2.284, 11.275], [2.507, 0.189, 11.246], [11.316, 4.828, 9.539], [11.074, 11.721, 9.379], [9.528, 11.843, 0.041], [11.077, 6.228, 4.473], [1.608, 9.262, 9.711], [4.073, 2.668, 0.946], [2.27, 6.962, 3.116], [2.524, 8.699, 6.856], [1.433, 3.149, 1.484], [3.781, 5.731, 0.681], [9.792, 10.9, 6.763], [2.075, 2.606, 6.167], [10.705, 4.553, 1.875], [0.543, 3.458, 4.222], [2.004, 0.423, 0.533], [2.502, 9.434, 5.374], [5.258, 9.534, 6.149], [4.687, 11.149, 3.576], [1.766, 5.719, 5.904], [10.926, 10.963, 3.814], [0.633, 11.866, 1.005], [3.586, 1.894, 8.857], [8.267, 0.345, 4.552], [11.012, 1.251, 6.152], [3.672, 0.191, 6.175], [1.452, 0.553, 4.199], [4.617, 4.055, 6.867], [8.332, 10.341, 9.379]], "H": [[1.777, 8.952, 4.722], [8.713, 4.996, 11.697], [1.845, 6.199, 2.458], [4.34, 5.936, 1.591], [4.511, 5.654, 11.846], [4.606, 8.461, 3.697], [11.449, 6.431, 3.474], [8.607, 0.279, 0.464], [1.758, 11.651, 10.639], [6.341, 4.619, 4.798], [5.203, 3.981, 9.491], [4.491, 2.188, 0.064], [1.453, 7.598, 3.443], [7.719, 3.519, 6.817], [11.796, 11.053, 9.845], [11.176, 5.515, 1.677], [8.396, 3.282, 5.233], [0.551, 9.015, 9.65], [8.019, 3.373, 11.517], [10.273, 4.2, 0.943], [6.163, 2.074, 3.709], [4.906, 2.959, 1.586], [1.767, 9.821, 10.629], [10.045, 1.673, 2.871], [5.262, 7.999, 9.072], [4.194, 11.135, 2.599], [11.123, 7.168, 5.017], [3.135, 6.579, 0.463], [7.354, 10.182, 9.828], [4.041, 4.418, 3.049], [6.323, 9.324, 6.023], [10.025, 5.956, 4.388], [4.495, 10.069, 9.34], [10.157, 10.553, 3.151], [11.486, 7.913, 8.465], [2.972, 7.553, 2.54], [5.048, 5.03, 7.114], [6.245, 11.668, 10.716], [9.869, 4.725, 2.555], [2.149, 8.324, 9.838], [9.628, 10.833, 0.447], [4.787, 6.367, 8.606], [5.996, 1.363, 11.116], [9.189, 5.992, 8.047], [0.49, 10.852, 0.613], [0.688, 6.525, 11.396], [4.058, 6.976, 5.534], [5.759, 11.045, 3.375], [2.959, 6.364, 9.251], [8.862, 9.394, 9.292], [7.807, 11.36, 4.302], [7.881, 4.54, 10.209], [11.059, 7.85, 6.796], [8.319, 0.906, 3.616], [11.449, 10.108, 4.251], [6.24, 7.111, 7.915]], "Si": [[4.299, 8.15, 6.852], [11.325, 11.687, 7.459], [4.259, 0.758, 4.522], [2.951, 6.023, 4.582], [2.9, 4.088, 0.592], [10.645, 5.695, 7.987], [2.09, 11.301, 5.616], [6.788, 1.299, 8.793], [4.969, 11.214, 7.108], [1.463, 7.053, 7.256], [0.518, 1.907, 5.32], [10.103, 3.534, 10.197], [4.265, 9.62, 4.568], [0.094, 4.888, 5.331], [3.972, 0.406, 9.933], [2.684, 1.693, 1.74], [0.745, 3.03, 11.809], [2.414, 1.238, 7.41], [11.433, 1.51, 9.513], [11.878, 3.249, 2.536], [0.333, 3.818, 8.188], [8.376, 11.331, 7.774], [10.006, 2.645, 6.963], [2.309, 3.097, 9.436], [2.289, 10.127, 8.188], [10.978, 0.936, 0.598], [5.076, 2.961, 8.389], [2.698, 4.234, 6.77], [0.113, 0.132, 2.913], [0.895, 5.541, 10.298], [9.345, 11.736, 10.116], [2.39, 3.058, 4.354], [9.963, 11.864, 5.241], [7.176, 1.283, 5.753], [5.198, 3.729, 5.131]]}}, "structure_relaxed_by_dft": {"cubic_cell_side_angstrom": 11.978, "positions_angstrom": {"C": [[1.935, 4.048, 10.991], [8.667, 1.141, 9.042], [6.671, 0.151, 7.225], [3.994, 10.865, 8.749], [11.58, 7.279, 7.596], [1.251, 11.468, 7.297], [5.693, 1.982, 4.696], [11.09, 4.262, 6.824], [0.898, 2.151, 8.694], [8.276, 2.789, 6.2], [2.72, 1.379, 3.599], [8.558, 4.142, 11.029], [9.779, 2.258, 8.812], [3.724, 4.393, 4.085], [10.984, 1.615, 2.364], [5.8, 0.637, 10.335], [2.013, 4.595, 8.378], [5.224, 7.25, 8.205], [1.996, 6.055, 8.865], [11.224, 2.264, 11.265], [2.482, 0.229, 11.211], [11.323, 4.803, 9.537], [11.059, 11.707, 9.358], [9.528, 11.829, 0.045], [11.097, 6.241, 4.483], [1.637, 9.275, 9.743], [4.093, 2.667, 0.96], [2.271, 6.964, 3.118], [2.521, 8.698, 6.861], [1.448, 3.115, 1.494], [3.749, 5.731, 0.689], [9.767, 10.849, 6.723], [2.061, 2.624, 6.168], [10.739, 4.568, 1.837], [0.542, 3.464, 4.215], [2.005, 0.441, 0.514], [2.503, 9.435, 5.376], [5.264, 9.535, 6.156], [4.7, 11.15, 3.591], [1.771, 5.714, 5.919], [10.929, 10.974, 3.812], [0.628, 11.896, 1.001], [3.592, 1.909, 8.854], [8.266, 0.359, 4.528], [11.011, 1.232, 6.167], [3.661, 0.203, 6.185], [1.453, 0.563, 4.208], [4.609, 4.051, 6.862], [8.302, 10.347, 9.366]], "H": [[1.773, 8.955, 4.723], [8.717, 4.986, 11.702], [1.83, 6.197, 2.469], [4.33, 5.951, 1.585], [4.457, 5.622, 11.832], [4.641, 8.455, 3.706], [11.448, 6.434, 3.47], [8.592, 0.248, 0.467], [1.72, 11.715, 10.591], [6.34, 4.646, 4.795], [5.168, 4.002, 9.497], [4.511, 2.188, 0.073], [1.458, 7.616, 3.438], [7.731, 3.535, 6.798], [11.796, 11.042, 9.812], [11.226, 5.52, 1.609], [8.419, 3.264, 5.213], [0.584, 8.995, 9.7], [8.063, 3.335, 11.581], [10.3, 4.188, 0.914], [6.159, 2.078, 3.698], [4.925, 2.965, 1.605], [1.798, 9.851, 10.654], [10.032, 1.728, 2.894], [5.335, 7.953, 9.043], [4.217, 11.145, 2.604], [11.167, 7.181, 5.032], [3.096, 6.575, 0.461], [7.304, 10.223, 9.792], [4.026, 4.427, 3.034], [6.333, 9.325, 6.044], [10.035, 5.978, 4.428], [4.488, 10.076, 9.345], [10.158, 10.552, 3.153], [11.507, 7.883, 8.511], [2.983, 7.542, 2.535], [5.042, 5.03, 7.105], [6.25, 11.692, 10.718], [9.908, 4.768, 2.52], [2.214, 8.351, 9.858], [9.639, 10.814, 0.454], [4.784, 6.333, 8.589], [5.995, 1.403, 11.098], [9.168, 5.993, 8.081], [0.497, 10.867, 0.634], [0.666, 6.495, 11.446], [4.064, 6.938, 5.451], [5.777, 11.038, 3.406], [2.967, 6.364, 9.272], [8.789, 9.375, 9.262], [7.816, 11.365, 4.276], [7.874, 4.46, 10.232], [11.035, 7.864, 6.847], [8.315, 0.929, 3.592], [11.46, 10.126, 4.265], [6.234, 7.043, 7.835]], "Si": [[4.296, 8.192, 6.899], [11.291, 11.659, 7.434], [4.267, 0.76, 4.533], [2.954, 6.041, 4.588], [2.885, 4.075, 0.609], [10.626, 5.683, 7.997], [2.088, 11.309, 5.633], [6.779, 1.299, 8.784], [4.962, 11.229, 7.11], [1.455, 7.049, 7.268], [0.513, 1.919, 5.328], [10.107, 3.517, 10.194], [4.273, 9.614, 4.568], [0.102, 4.885, 5.337], [3.971, 0.423, 9.923], [2.702, 1.684, 1.752], [0.772, 2.978, 11.811], [2.376, 1.262, 7.441], [11.432, 1.493, 9.51], [11.88, 3.25, 2.527], [0.319, 3.805, 8.179], [8.398, 11.378, 7.772], [10.003, 2.637, 6.968], [2.301, 3.09, 9.434], [2.284, 10.15, 8.202], [10.955, 0.944, 0.603], [5.08, 2.978, 8.389], [2.691, 4.238, 6.786], [0.104, 0.157, 2.92], [0.889, 5.535, 10.317], [9.334, 11.716, 10.124], [2.392, 3.064, 4.347], [9.951, 11.858, 5.23], [7.173, 1.29, 5.741], [5.196, 3.745, 5.121]]}}, "run_times": ["melt and quenches on learned NEPs in LAMMPS, and an anneal on PET-MAD-S 1.6, 6 runs (140 atoms): 8,193 to 10,286 s each on 4 vCPUs (AMD EPYC).", "r²SCAN+rVV10 relaxation in VASP, 4 runs (140 atoms): 886 to 3,411 s each on 16 vCPUs (AMD EPYC).", "r²SCAN response to a field in VASP, 2 runs (140 atoms): 1,684 to 2,050 s each on 16 vCPUs (AMD EPYC).", "r²SCAN response to a field in VASP (again, by damped steps, as the Born charges had missed their sum rule), 2 runs (140 atoms): 3,123 to 6,695 s each on 16 vCPUs (AMD EPYC).", "r²SCAN+rVV10 force constants in VASP, 2 runs (140 atoms): 896 to 1,249 s each on 16 vCPUs (AMD EPYC).", "r²SCAN+rVV10 elastic constants in VASP, 4 runs (140 atoms): 1,181 to 3,726 s each on 16 vCPUs (AMD EPYC, Intel Xeon).", "HSE06 levels in VASP, 2 runs (140 atoms): 107 to 134 s each on 16 vCPUs (AMD EPYC, Intel Xeon).", "r²SCAN optical spectrum in VASP, 2 runs (140 atoms): 611 to 669 s each on 16 vCPUs (AMD EPYC)."]}